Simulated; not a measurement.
{"formula": "TiW(PO4)3", "space_group": "R3c", "property": "infrared spectrum", "method": {"name": "r²SCAN+U (U = 1.4 eV on Ti and 3 eV on W), from the harmonic vibrations at Γ and the Born charges, with those charges from Berry phases, and with the electronic permittivity in HSE06", "program": "dft", "known_error": "In our tests of r²SCAN on 200 measured infrared and Raman lines of 41 crystals, half of the frequencies were within 1.6% and nine in ten within 7%, soft ones worst, but no intensity was compared with a measurement; none of those tests was on a magnet."}, "notes": ["In our tests HSE06's electronic permittivity was 5% below the measured one in MnO, and 7 to 25% below PBEsol+U's in four oxides.", "By symmetry, the optical modes are 16A1 + 33E, seen in both Raman and infrared spectra; and 17A2, seen in neither.", "Only a few kinds of bond are examined in naming a mode's motion, so it may also stretch others.", "The lines are at their harmonic, transverse frequencies, and a negative one is imaginary. Stability away from Γ wasn't calculated. Intensities are areas, averaged over directions and for a mole of the formula as it's written. A relative one has the largest as 100, and is null where symmetry forbids the line. Brackets give the direction of the field that is absorbed. Only the main shares of the kinetic energy are given.", "The values leave out spin–orbit coupling.", "The remaining notes are on the crystal's structure and ground state.", "The gap in r²SCAN+U may be too narrow, but a U on Mo or W can also open a gap in a crystal that is really a metal.", "The magnetic orders were compared without spin–orbit coupling, which is strong on W, and can change which is lowest.", "r²SCAN+U can choose the wrong magnetic order, or give one to a crystal that really has none.", "A U can give moments to a compound with one d electron that really has none, as it does the metal SrVO₃, and VO₂, whose ions really pair."], "structure": {"cell": {"a": 8.646, "c": 21.452}, "sites": [["Ti", "6a", 0, 0, 0.0001], ["W", "6a", 0, 0, 0.2197], ["P", "18b", 0.0035, 0.2866, 0.1098], ["O", "18b", 0.0223, 0.1931, 0.0533], ["O", "18b", 0.0278, 0.1967, 0.7716], ["O", "18b", 0.1568, 0.4665, 0.8363], ["O", "18b", 0.1662, 0.4708, 0.1163]], "relaxed_in": "r²SCAN+U (U = 1.4 eV on Ti and 3 eV on W)", "starting_structure": "a calculated one from the Materials Project"}, "values": {"infrared_active_lines": 49, "strongest_line_cm-1": null, "as_calculated_for_the_unstable_structure": {"strongest_line_cm-1": 944, "its_intensity_km_per_mol": 6295, "total_intensity_km_per_mol": 28796, "highest_polar_longitudinal_frequency_cm-1": 1263, "lines": [{"frequency_cm-1": -245, "symmetry": "E (⊥ c)", "relative_intensity": 0, "raman_active": true, "kinetic_energy": "O 98%"}, {"frequency_cm-1": 39, "symmetry": "E (⊥ c)", "relative_intensity": 0, "raman_active": true, "kinetic_energy": "O 85%", "motion": "turns PO₄ groups"}, {"frequency_cm-1": 52, "symmetry": "A2", "relative_intensity": null, "raman_active": false, "kinetic_energy": "O 98%", "motion": "turns PO₄ groups"}, {"frequency_cm-1": 96, "symmetry": "E (⊥ c)", "relative_intensity": 3, "raman_active": true, "kinetic_energy": "O 80%", "motion": "turns PO₄ groups"}, {"frequency_cm-1": 124, "symmetry": "A1 (∥ c)", "relative_intensity": 0, "raman_active": true, "kinetic_energy": "O 52%, W 28%, Ti 16%"}, {"frequency_cm-1": 137, "symmetry": "A2", "relative_intensity": null, "raman_active": false, "kinetic_energy": "W 60%, O 20%"}, {"frequency_cm-1": 138, "symmetry": "E (⊥ c)", "relative_intensity": 2, "raman_active": true, "kinetic_energy": "O 83%"}, {"frequency_cm-1": 152, "symmetry": "E (⊥ c)", "relative_intensity": 0, "raman_active": true, "kinetic_energy": "W 39%, O 37%, P 17%"}, {"frequency_cm-1": 153, "symmetry": "E (⊥ c)", "relative_intensity": 0, "raman_active": true, "kinetic_energy": "O 57%, P 22%, W 20%", "motion": "shifts PO₄ groups"}, {"frequency_cm-1": 161, "symmetry": "A1 (∥ c)", "relative_intensity": 0, "raman_active": true, "kinetic_energy": "O 79%, P 18%", "motion": "shifts PO₄ groups"}, {"frequency_cm-1": 169, "symmetry": "A1 (∥ c)", "relative_intensity": 0, "raman_active": true, "kinetic_energy": "O 69%"}, {"frequency_cm-1": 170, "symmetry": "A2", "relative_intensity": null, "raman_active": false, "kinetic_energy": "O 80%", "motion": "turns PO₄ groups"}, {"frequency_cm-1": 170, "symmetry": "E (⊥ c)", "relative_intensity": 0, "raman_active": true, "kinetic_energy": "O 40%, W 23%, Ti 22%"}, {"frequency_cm-1": 185, "symmetry": "A1 (∥ c)", "relative_intensity": 0, "raman_active": true, "kinetic_energy": "O 87%", "motion": "turns PO₄ groups"}, {"frequency_cm-1": 207, "symmetry": "A2", "relative_intensity": null, "raman_active": false, "kinetic_energy": "O 78%", "motion": "shifts PO₄ groups"}, {"frequency_cm-1": 219, "symmetry": "E (⊥ c)", "relative_intensity": 4, "raman_active": true, "kinetic_energy": "O 81%", "motion": "turns PO₄ groups"}, {"frequency_cm-1": 230, "symmetry": "E (⊥ c)", "relative_intensity": 5, "raman_active": true, "kinetic_energy": "O 73%, P 16%", "motion": "shifts PO₄ groups"}, {"frequency_cm-1": 239, "symmetry": "A2", "relative_intensity": null, "raman_active": false, "kinetic_energy": "O 74%, W 19%"}, {"frequency_cm-1": 247, "symmetry": "E (⊥ c)", "relative_intensity": 2, "raman_active": true, "kinetic_energy": "O 87%", "motion": "turns PO₄ groups"}, {"frequency_cm-1": 260, "symmetry": "A1 (∥ c)", "relative_intensity": 10, "raman_active": true, "kinetic_energy": "O 72%"}, {"frequency_cm-1": 268, "symmetry": "E (⊥ c)", "relative_intensity": 1, "raman_active": true, "kinetic_energy": "O 82%", "motion": "turns PO₄ groups"}, {"frequency_cm-1": 282, "symmetry": "E (⊥ c)", "relative_intensity": 8, "raman_active": true, "kinetic_energy": "O 81%"}, {"frequency_cm-1": 282, "symmetry": "A2", "relative_intensity": null, "raman_active": false, "kinetic_energy": "O 71%, Ti 20%"}, {"frequency_cm-1": 309, "symmetry": "A1 (∥ c)", "relative_intensity": 1, "raman_active": true, "kinetic_energy": "O 74%, Ti 21%"}, {"frequency_cm-1": 310, "symmetry": "E (⊥ c)", "relative_intensity": 47, "raman_active": true, "kinetic_energy": "O 54%, Ti 34%"}, {"frequency_cm-1": 321, "symmetry": "E (⊥ c)", "relative_intensity": 3, "raman_active": true, "kinetic_energy": "O 67%, Ti 24%"}, {"frequency_cm-1": 324, "symmetry": "A2", "relative_intensity": null, "raman_active": false, "kinetic_energy": "O 54%, Ti 34%"}, {"frequency_cm-1": 326, "symmetry": "A1 (∥ c)", "relative_intensity": 25, "raman_active": true, "kinetic_energy": "O 82%"}, {"frequency_cm-1": 356, "symmetry": "E (⊥ c)", "relative_intensity": 16, "raman_active": true, "kinetic_energy": "O 86%", "motion": "bends PO₄ groups"}, {"frequency_cm-1": 366, "symmetry": "E (⊥ c)", "relative_intensity": 3, "raman_active": true, "kinetic_energy": "O 84%"}, {"frequency_cm-1": 379, "symmetry": "A2", "relative_intensity": null, "raman_active": false, "kinetic_energy": "O 85%", "motion": "shifts PO₄ groups"}, {"frequency_cm-1": 401, "symmetry": "E (⊥ c)", "relative_intensity": 0, "raman_active": true, "kinetic_energy": "O 93%", "motion": "bends PO₄ groups"}, {"frequency_cm-1": 412, "symmetry": "A1 (∥ c)", "relative_intensity": 0, "raman_active": true, "kinetic_energy": "O 94%", "motion": "bends PO₄ groups"}, {"frequency_cm-1": 420, "symmetry": "E (⊥ c)", "relative_intensity": 0, "raman_active": true, "kinetic_energy": "O 93%", "motion": "bends PO₄ groups"}, {"frequency_cm-1": 439, "symmetry": "A1 (∥ c)", "relative_intensity": 0, "raman_active": true, "kinetic_energy": "O 99%", "motion": "bends PO₄ groups"}, {"frequency_cm-1": 442, "symmetry": "A2", "relative_intensity": null, "raman_active": false, "kinetic_energy": "O 93%", "motion": "bends PO₄ groups"}, {"frequency_cm-1": 442, "symmetry": "E (⊥ c)", "relative_intensity": 0, "raman_active": true, "kinetic_energy": "O 88%", "motion": "bends PO₄ groups"}, {"frequency_cm-1": 455, "symmetry": "A2", "relative_intensity": null, "raman_active": false, "kinetic_energy": "O 79%, Ti 16%", "motion": "bends PO₄ groups"}, {"frequency_cm-1": 521, "symmetry": "E (⊥ c)", "relative_intensity": 0, "raman_active": true, "kinetic_energy": "O 54%, P 43%", "motion": "bends PO₄ groups"}, {"frequency_cm-1": 558, "symmetry": "A1 (∥ c)", "relative_intensity": 0, "raman_active": true, "kinetic_energy": "O 46%, P 43%", "motion": "bends PO₄ groups"}, {"frequency_cm-1": 559, "symmetry": "A2", "relative_intensity": null, "raman_active": false, "kinetic_energy": "O 57%, P 43%", "motion": "bends PO₄ groups"}, {"frequency_cm-1": 561, "symmetry": "E (⊥ c)", "relative_intensity": 0, "raman_active": true, "kinetic_energy": "P 53%, O 46%", "motion": "bends PO₄ groups"}, {"frequency_cm-1": 579, "symmetry": "E (⊥ c)", "relative_intensity": 0, "raman_active": true, "kinetic_energy": "O 52%, P 38%", "motion": "bends PO₄ groups"}, {"frequency_cm-1": 587, "symmetry": "A2", "relative_intensity": null, "raman_active": false, "kinetic_energy": "P 50%, O 50%", "motion": "bends PO₄ groups"}, {"frequency_cm-1": 595, "symmetry": "A1 (∥ c)", "relative_intensity": 1, "raman_active": true, "kinetic_energy": "O 57%, P 32%", "motion": "bends PO₄ groups"}, {"frequency_cm-1": 595, "symmetry": "E (⊥ c)", "relative_intensity": 0, "raman_active": true, "kinetic_energy": "O 57%, P 31%", "motion": "bends PO₄ groups"}, {"frequency_cm-1": 609, "symmetry": "E (⊥ c)", "relative_intensity": 0, "raman_active": true, "kinetic_energy": "O 65%, P 33%", "motion": "bends PO₄ groups"}, {"frequency_cm-1": 625, "symmetry": "A1 (∥ c)", "relative_intensity": 6, "raman_active": true, "kinetic_energy": "O 57%, P 43%", "motion": "bends PO₄ groups"}, {"frequency_cm-1": 657, "symmetry": "E (⊥ c)", "relative_intensity": 0, "raman_active": true, "kinetic_energy": "O 64%, P 29%", "motion": "bends PO₄ groups"}, {"frequency_cm-1": 668, "symmetry": "A2", "relative_intensity": null, "raman_active": false, "kinetic_energy": "O 64%, P 27%", "motion": "bends PO₄ groups"}, {"frequency_cm-1": 817, "symmetry": "E (⊥ c)", "relative_intensity": 0, "raman_active": true, "kinetic_energy": "O 70%, P 30%", "motion": "stretches P–O antisymmetrically"}, {"frequency_cm-1": 933, "symmetry": "A1 (∥ c)", "relative_intensity": 51, "raman_active": true, "kinetic_energy": "O 65%, P 35%", "motion": "stretches P–O antisymmetrically"}, {"frequency_cm-1": 944, "symmetry": "E (⊥ c)", "relative_intensity": 100, "raman_active": true, "kinetic_energy": "O 65%, P 35%", "motion": "stretches P–O antisymmetrically"}, {"frequency_cm-1": 944, "symmetry": "E (⊥ c)", "relative_intensity": 4, "raman_active": true, "kinetic_energy": "O 60%, P 38%", "motion": "stretches P–O antisymmetrically"}, {"frequency_cm-1": 1000, "symmetry": "E (⊥ c)", "relative_intensity": 52, "raman_active": true, "kinetic_energy": "O 68%, P 31%", "motion": "stretches P–O antisymmetrically"}, {"frequency_cm-1": 1007, "symmetry": "A2", "relative_intensity": null, "raman_active": false, "kinetic_energy": "O 65%, P 33%", "motion": "stretches P–O antisymmetrically"}, {"frequency_cm-1": 1058, "symmetry": "E (⊥ c)", "relative_intensity": 1, "raman_active": true, "kinetic_energy": "O 63%, P 37%", "motion": "stretches P–O antisymmetrically"}, {"frequency_cm-1": 1063, "symmetry": "E (⊥ c)", "relative_intensity": 58, "raman_active": true, "kinetic_energy": "O 61%, P 38%", "motion": "stretches P–O antisymmetrically"}, {"frequency_cm-1": 1068, "symmetry": "A1 (∥ c)", "relative_intensity": 36, "raman_active": true, "kinetic_energy": "O 59%, P 41%", "motion": "stretches P–O antisymmetrically"}, {"frequency_cm-1": 1091, "symmetry": "E (⊥ c)", "relative_intensity": 7, "raman_active": true, "kinetic_energy": "O 96%", "motion": "stretches P–O"}, {"frequency_cm-1": 1094, "symmetry": "A2", "relative_intensity": null, "raman_active": false, "kinetic_energy": "O 95%", "motion": "stretches P–O"}, {"frequency_cm-1": 1098, "symmetry": "E (⊥ c)", "relative_intensity": 0, "raman_active": true, "kinetic_energy": "O 92%", "motion": "stretches P–O"}, {"frequency_cm-1": 1123, "symmetry": "A1 (∥ c)", "relative_intensity": 0, "raman_active": true, "kinetic_energy": "O 100%", "motion": "stretches P–O symmetrically"}, {"frequency_cm-1": 1206, "symmetry": "A2", "relative_intensity": null, "raman_active": false, "kinetic_energy": "O 72%, P 28%", "motion": "stretches P–O antisymmetrically"}, {"frequency_cm-1": 1231, "symmetry": "A1 (∥ c)", "relative_intensity": 5, "raman_active": true, "kinetic_energy": "O 72%, P 28%", "motion": "stretches P–O antisymmetrically"}, {"frequency_cm-1": 1279, "symmetry": "A2", "relative_intensity": null, "raman_active": false, "kinetic_energy": "O 66%, P 34%", "motion": "stretches P–O antisymmetrically"}]}}, "ground_state": {"method": "r²SCAN+U", "program": "dft", "energy_above_hull_meV_per_atom": 7, "magnetic_order": "antiferromagnetic"}, "notes_on_the_results": {"notes": ["No line or strength counts as a value, since the structure is unstable.", "The Born charges, as means over directions and each element's atoms, are 6.24 for Ti, 6.85 for W, 4.96 for P and −2.33 for O. A line's dipole needn't follow from the mean Born charges, since their principal values run from 3.74 to 5.69 for P and from −5.31 to −0.93 for O.", "An imaginary frequency means that in r²SCAN+U the crystal would distort along that vibration. Moving the atoms along the vibration at 245i cm⁻¹ would lower the space group to Cc, or further, depending on how its components are combined."]}, "run_times": {"this_property": ["r²SCAN+U finite-difference Γ-point phonons with their ground state (34 atoms, 50 k-points, spin-polarised): 64 min on 16 vCPUs (Intel Xeon).", "r²SCAN+U single point with Berry-phase polarisation, 35 runs (34 atoms, 4×4×4 k-mesh, spin-polarised): 34 s to 2.7 min each on 16 vCPUs, summing to 54 min.", "HSE06 single point (34 atoms, 2×2×2 k-mesh, spin-polarised): 1.9 min on 16 vCPUs (AMD EPYC).", "HSE06 DFPT permittivity and Born charges with their ground state (34 atoms, 2×2×2 k-mesh, further k-points of its own for the field's response, spin-polarised): 4.4 min on 32 vCPUs (Intel Xeon).", "Together these used 34 vCPU-hours."]}}